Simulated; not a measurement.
{"formula": "K4SiS4", "space_group": "P4_2/nmc", "property": "spin–orbit splittings at the band edges", "method": {"name": "r²SCAN with spin–orbit coupling", "program": "dft", "known_error": "In our tests on 11 semiconductors with no atom heavier than tellurium, r²SCAN's split-off energies were typically 5% under the measured ones (in Carrier and Wei, arXiv:cond-mat/0403409), while its gaps are usually too narrow, and its spin splittings have had only one test against measurement (Sakano et al., arXiv:1205.3005)."}, "notes": ["The bands, and so the gap, were made self-consistent with spin–orbit coupling, with no atom moved.", "The crystal has an inversion, which with time reversal keeps every level twofold, so no band's spins are split.", "The remaining notes are on the crystal's structure and ground state.", "The gap in r²SCAN+rVV10 is typically 20 to 30% too narrow, by our tests."], "caution": "The crystal's structure or ground state is in some doubt; see the notes after the results.", "values": {"r²SCAN_gap_without_the_coupling_eV": 3.48, "r²SCAN_gap_with_the_coupling_eV": 3.48, "valence_top_at": "Γ", "conduction_bottom_at": "Γ", "valence_spin_splitting_meV": 0, "valence_spin_splitting_coefficient_α_eV_Å": 0, "conduction_spin_splitting_meV": 0, "conduction_spin_splitting_coefficient_α_eV_Å": 0}, "structure": {"origin_choice": 2, "cell": {"a": 8.673, "c": 6.641}, "sites": [["K", "8g", 0.25, 0.0257, 0.5966], ["Si", "2a", 0.75, 0.25, 0.75], ["S", "8g", 0.25, 0.5449, 0.0705]], "relaxed_in": "r²SCAN+rVV10", "starting_structure": "a calculated one from the Alexandria database"}, "ground_state": {"method": "r²SCAN+rVV10", "program": "dft", "energy_above_hull_meV_per_atom": 20, "magnetic_order": "none"}, "notes_on_the_results": {"notes": ["Without the coupling, neither edge is a threefold level that lies clear of the other bands, so no split-off energy is given.", "The remaining notes are on the crystal's structure and ground state.", "The crystal lies 20 meV per atom above another structure of this formula, one built by analogy with a form of K₄GeS₄, in space group P-43n."]}, "run_times": {"this_property": ["r²SCAN single point, 2 runs (18 atoms): 7 s (24 k-points) and 11 s (72 k-points) on 4 vCPUs (AMD EPYC).", "r²SCAN single point with band energies (18 atoms, 24 k-points, bands at 58 k-points): 15 s on 16 vCPUs (Intel Xeon).", "r²SCAN single point with band energies (18 atoms, 24 k-points, bands at 5 k-points): 8 s on 4 vCPUs (AMD EPYC).", "r²SCAN+SOC single point with band energies (18 atoms, 24 k-points, with a search for the band edges over many further k-points): 22 s on 16 vCPUs (Intel Xeon).", "Together these used 12 vCPU-minutes."]}}